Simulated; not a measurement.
{"property": "binding energies and charge levels of a defect pair", "host": "bixbyite Sc₂O₃", "formula": "Sc2O3", "space_group": "Ia-3", "defect": "a vacancy of O next to an interstitial H", "symbol": "v_O–H_i", "method": "The defects' values and the gaps are calculated by DFT, and not measured. The main ones are the hybrid HSE06's, with PBE0's and r²SCAN's beside them where those were obtained. The program is the DFT code, a plane-wave PAW code, at 420 eV, with one mean-value k-point in each supercell. In every functional the cell is held at r²SCAN's lattice, and the host's sites and the distances between them are r²SCAN's. At each charge r²SCAN relaxed many starts in the small cell (sites, bonds made or broken, spins and random moves), and the best of those in the main cell. HSE06 then relaxed the best few at the charges that might be stable, with further starts where a carrier might settle on one atom. PBE0, whose gap is wider, relaxed HSE06's lowest states again. Charged cells have Kumagai and Oba's correction (Phys. Rev. B 89, 195205), by our own code, with the static permittivity. Band edges are the perfect crystal's in the same functional, a hybrid's from a coarse mesh plus r²SCAN's change to a fine one, and they aren't shifted to the measured gap. As a check of the size, r²SCAN's lowest structures were relaxed again in the large cell. There is no spin–orbit coupling, dispersion term or vibrational energy. Each run's spin is collinear and fixed. Open shells with no net spin were tried only on dangling bonds in a covalent crystal, or where some moments had turned over by themselves. Holes on separate anions were mostly tried only with parallel spins, so their net spin is undecided.", "known_error": "Against 60 measured levels of pairs, most of them in Si and none a deep one in an oxide, this method's HSE06 missed by 0.09 eV on average and by at most 0.42, so close levels or spins may be in the wrong order, and 14 of the 60 came out metastable or at or beyond a band's edge. Against 18 measured binding energies HSE06 missed by 0.21 eV on average and by at most 0.74, nearly always binding too strongly. Other functionals' values weren't checked against measurements. Levels in wide-gap oxides and nitrides are probably less sure, since they move with the share of exact exchange. The large cell moved about 95% of r²SCAN's levels and bindings by 0.09 eV or less, though it tends to move a layered host's further. Searching 61 defects again, with three times the random moves, found a lower state in HSE06 for 5 of them, by 0.2 to 0.5 eV, and at 7 of 183 stable charges.", "definitions": "The two parts are nearest neighbours of their kinds of site, and an interstitial lies beside its partner or on an atom beside it. A binding energy is the separate parts' energy less the pair's, so it's positive where they attract. At a fixed charge the parts share it in the cheapest way that their counted states allow, which may leave a hole (h⁺) or an electron (e⁻) to the crystal. At a given Fermi level each has its own stable charge, and electrons come and go at that level. A neutral defect is the lowest of its neutral state and its charged ones with their carriers given to the crystal, at the band's edge or self-trapped. Each charge has the lowest sites, shape and spin that were found for it, so a level may join states on unlike sites. Levels are thermodynamic. Stable charges, structures and unlabelled values are HSE06's. A level at or just beyond an edge is of a localised state, and may lie inside the real gap, above all where HSE06's is too narrow. Another functional's values are for the same charges, from its own valence band, and may lie outside its own gap. They're left out where no such state was obtained in it, or its lowest isn't counted. A state isn't counted if a carrier has over 30% of its weight spread on the far half of the atoms, so shallow, hydrogen-like levels are missing, and such a donor or acceptor shows as charged across the gap. Nor is one in which the host breaks down at an extreme charge, by joining its anions with more holes than the parts bring or by further atoms leaving their sites, though most that have a milder charge's shape do count, as do most pairs with v_O at +2. Such states weren't searched in full. A state's energy is its cell's less the perfect cell's, with its electrons exchanged at the valence band's top and no reservoir for its atoms. Its nearest atoms are in Å from its middle. An atom's moment is the spin in its share of the cell, which can be a neighbour's dangling bond's. A small v is a vacancy.", "band_gap_eV": {"HSE06": 5.7, "PBE0": 6.45, "r2SCAN": 4.44}, "binding_energies": {"at_fixed_charge": [{"reaction": "v_O(+2) + H_i(+1) → v_O–H_i(+3)", "binding_eV": {"HSE06": -0.35, "PBE0": -0.35, "r2SCAN": -0.34, "r2SCAN_in_the_large_cell": -0.35}}, {"reaction": "v_O(+2) + H_i(-1) → v_O–H_i(+1)", "binding_eV": {"HSE06": 2.86, "PBE0": 2.87, "r2SCAN": 2.83, "r2SCAN_in_the_large_cell": 2.77}}, {"reaction": "v_O(+1) + H_i(-1) → v_O–H_i(0)", "binding_eV": {"HSE06": 1.18, "PBE0": 1.17, "r2SCAN": 1.25, "r2SCAN_in_the_large_cell": 1.22}}, {"reaction": "v_O(0) + H_i(-1) → v_O–H_i(-1)", "binding_eV": {"HSE06": 0.25, "PBE0": 0.25, "r2SCAN": 0.3, "r2SCAN_in_the_large_cell": 0.3}}], "by_fermi_level_in_HSE06": [{"fermi_level": "the host's own trapped hole's", "reaction": "v_O(+2) + H_i(+1) → v_O–H_i(+3)", "binding_eV": {"HSE06": -0.35}}, {"fermi_level": "mid-gap", "reaction": "v_O(+2) + H_i(+1) + 2 e⁻ → v_O–H_i(+1)", "binding_eV": {"HSE06": 0.97}}, {"fermi_level": "the conduction band's bottom", "reaction": "v_O(-1) + H_i(-1) → v_O–H_i(-1) + e⁻", "binding_eV": {"HSE06": 0.01}}], "between_neutral_defects_in_HSE06": {"binding_eV": {"HSE06": 3.21}, "with_their_carriers_in_the_crystal": []}}, "stable_charges_in_HSE06": [3, 1, 0, -1], "charge_transition_levels": [{"transition": "(+3/+1)", "above_valence_band_eV": {"HSE06": 2.19, "PBE0": 2.56, "r2SCAN": 1.38, "r2SCAN_in_the_large_cell": 1.4}, "below_conduction_band_in_HSE06_eV": 3.51}, {"transition": "(+1/0)", "above_valence_band_eV": {"HSE06": 5.11, "PBE0": 5.51, "r2SCAN": 4.24, "r2SCAN_in_the_large_cell": 4.24}, "below_conduction_band_in_HSE06_eV": 0.58}, {"transition": "(0/-1)", "above_valence_band_eV": {"HSE06": 5.15, "PBE0": 5.52, "r2SCAN": 4.43, "r2SCAN_in_the_large_cell": 4.42}, "below_conduction_band_in_HSE06_eV": 0.55}], "levels_of_metastable_charges_between": [{"transition": "(+3/+2)", "above_valence_band_eV": {"HSE06": 3.27, "r2SCAN": 2.49}, "below_conduction_band_in_HSE06_eV": 2.43}, {"transition": "(+2/+1)", "above_valence_band_eV": {"HSE06": 1.11, "r2SCAN": 0.27}, "below_conduction_band_in_HSE06_eV": 4.58}], "levels_at_or_just_beyond_an_edge_in_HSE06": [{"transition": "(-1/-2)", "above_valence_band_eV": {"HSE06": 5.75, "PBE0": 6.14, "r2SCAN": 4.88, "r2SCAN_in_the_large_cell": 4.87}, "below_conduction_band_in_HSE06_eV": -0.06, "below_conduction_band_in_PBE0_eV": 0.31}], "parts_alone": {"v_O": {"stable_charges_in_HSE06": [2, 1, 0, -1], "charge_transition_levels": [{"transition": "(+2/+1)", "above_valence_band_eV": {"HSE06": 3.44, "PBE0": 3.81, "r2SCAN": 2.65, "r2SCAN_in_the_large_cell": 2.69}, "below_conduction_band_in_HSE06_eV": 2.26}, {"transition": "(+1/0)", "above_valence_band_eV": {"HSE06": 4.22, "PBE0": 4.6, "r2SCAN": 3.48, "r2SCAN_in_the_large_cell": 3.49}, "below_conduction_band_in_HSE06_eV": 1.48}, {"transition": "(0/-1)", "above_valence_band_eV": {"HSE06": 5.45, "PBE0": 5.85, "r2SCAN": 4.54, "r2SCAN_in_the_large_cell": 4.53}, "below_conduction_band_in_HSE06_eV": 0.24}], "levels_at_or_just_beyond_an_edge_in_HSE06": [{"transition": "(-1/-2)", "above_valence_band_eV": {"HSE06": 5.73, "PBE0": 6.13, "r2SCAN": 4.87, "r2SCAN_in_the_large_cell": 4.86}, "below_conduction_band_in_HSE06_eV": -0.04, "below_conduction_band_in_PBE0_eV": 0.33}]}, "H_i": {"stable_charges_in_HSE06": [1, -1], "charge_transition_levels": [{"transition": "(+1/-1)", "above_valence_band_eV": {"HSE06": 3.79, "PBE0": 4.17, "r2SCAN": 2.97, "r2SCAN_in_the_large_cell": 2.96}, "below_conduction_band_in_HSE06_eV": 1.9}], "levels_of_metastable_charges_between": [{"transition": "(+1/0)", "above_valence_band_eV": {"HSE06": 5.4, "r2SCAN": 4.41}, "below_conduction_band_in_HSE06_eV": 0.3}, {"transition": "(0/-1)", "above_valence_band_eV": {"HSE06": 2.19, "r2SCAN": 1.52}, "below_conduction_band_in_HSE06_eV": 3.51}]}}, "states": [{"method": "HSE06", "charge": 3, "stable_for_fermi_levels_eV": [0.0, 2.19], "net_spin_μB": 0, "structure": "One H lies between the sites, with 1 O at 0.99 Å. A 4-fold site of O is empty, 3.16 Å from the H.", "energy_eV": {"HSE06": 545.445}, "of_which_Kumagai_Oba_correction_eV": 0.797, "nearest_atoms": ["H 1.09 0.74 0.87", "O 1.48 1.35 1.55", "O 1.49 -0.37 -0.38", "Sc 3.26 0.51 0.62", "Sc -2.28 -2.42 -1.90", "Sc 0.43 -2.00 0.43", "Sc 0.46 0.70 -1.91", "O -0.66 1.75 -0.47", "Sc -1.92 0.74 0.88", "O -0.69 -0.76 1.67", "O -1.01 -3.18 -0.41", "Sc 0.26 0.54 3.22", "Sc 0.24 3.11 0.99", "O -3.09 -0.74 -2.62", "O -1.09 1.90 2.25"], "next_state_found": {"method": "HSE06", "higher_by_eV": {"HSE06": 0.03}, "net_spin_μB": 0, "structure": "One H lies between the sites, with 1 O at 0.99 Å. A 4-fold site of O is empty, 2.70 Å from the H."}}, {"method": "HSE06", "charge": 2, "stable_for_fermi_levels_eV": null, "net_spin_μB": 1, "structure": "One H lies between the sites, with 1 O at 0.99 Å. A 4-fold site of O is empty, 3.19 Å from the H. Its largest moments, in μB, are 0.20 on Sc, 0.20 on Sc, 0.18 on Sc and 0.15 on Sc.", "energy_eV": {"HSE06": 548.713}, "of_which_Kumagai_Oba_correction_eV": 0.332}, {"method": "HSE06", "charge": 1, "stable_for_fermi_levels_eV": [2.19, 5.11], "net_spin_μB": 0, "structure": "One H lies on a 4-fold site of O, with 4 Sc at 2.18 to 2.26 Å.", "energy_eV": {"HSE06": 549.824}, "of_which_Kumagai_Oba_correction_eV": 0.069, "nearest_atoms": ["H -0.01 0.00 0.00", "Sc -0.98 1.12 -1.60", "Sc -0.97 -1.48 1.36", "Sc 1.62 0.74 1.36", "Sc 1.22 -1.45 -1.21", "O 0.46 -0.10 -2.60", "O 2.63 -0.43 -0.08", "O 0.37 -0.45 2.60", "O 0.45 -2.64 0.34", "O -1.83 2.09 -0.01"]}, {"method": "HSE06", "charge": 0, "stable_for_fermi_levels_eV": [5.11, 5.15], "net_spin_μB": 1, "structure": "One H lies on a 4-fold site of O, with 4 Sc at 2.09 to 2.31 Å. Its largest moments, in μB, are 0.26 on Sc, 0.15 on Sc and 0.14 on H.", "energy_eV": {"HSE06": 554.938}, "of_which_Kumagai_Oba_correction_eV": 0, "nearest_atoms": ["H 0.06 0.06 -0.01", "Sc 0.83 -1.19 -1.49", "Sc 0.93 1.41 1.35", "Sc -1.61 -0.85 1.30", "Sc -1.26 1.37 -1.19", "O -0.50 2.59 0.36", "O -0.41 0.38 2.60", "O -0.52 0.03 -2.61", "O -2.69 0.38 -0.08", "O 1.84 -2.17 0.03"], "next_state_found": {"method": "HSE06", "higher_by_eV": {"HSE06": 0.06}, "net_spin_μB": 1, "structure": "One H lies on a 4-fold site of O, with 4 Sc at 2.10 to 2.22 Å. Its largest moments, in μB, are 0.24 on Sc, 0.17 on H and 0.17 on Sc."}}, {"method": "HSE06", "charge": -1, "stable_for_fermi_levels_eV": [5.15, 5.7], "net_spin_μB": 0, "structure": "One H lies between the sites, with 3 Sc at 1.99 to 2.18 Å and 2 O at 2.33 to 2.34 Å. A 4-fold site of O is empty, 1.94 Å from the H.", "energy_eV": {"HSE06": 560.086}, "of_which_Kumagai_Oba_correction_eV": 0.128, "nearest_atoms": ["H 0.93 0.10 -0.26", "Sc 0.20 1.35 1.11", "Sc -0.14 -1.32 -1.21", "Sc -2.33 -1.39 1.22", "Sc -2.35 1.07 -0.91", "Sc 2.46 0.98 -1.54", "O 1.73 2.28 -0.10", "O 1.30 -0.52 -2.48", "O 1.21 -0.10 2.21", "O 1.32 -2.40 -0.20", "Sc 2.53 -1.33 1.14", "O 3.58 0.01 -0.08", "O -1.00 2.53 -0.20", "O -1.37 -2.72 -0.08", "O -1.36 0.01 -2.39", "O -3.60 -0.45 -0.17"], "next_state_found": {"method": "HSE06", "higher_by_eV": {"HSE06": 0.05}, "net_spin_μB": 0, "structure": "One H lies between the sites, with 4 Sc at 2.05 to 2.28 Å and 4 O at 2.34 to 2.41 Å. A 4-fold site of O is empty, 2.11 Å from the H."}}, {"method": "HSE06", "charge": -2, "stable_for_fermi_levels_eV": null, "net_spin_μB": 1, "structure": "One H lies between the sites, with 4 Sc at 2.07 to 2.33 Å and 6 O at 2.33 to 2.47 Å. A 4-fold site of O is empty, 4.78 Å from the H. Its largest moments, in μB, are 0.33 on Sc and 0.11 on Sc.", "energy_eV": {"HSE06": 565.838}, "of_which_Kumagai_Oba_correction_eV": 0.408}, {"method": "HSE06", "charge": -3, "stable_for_fermi_levels_eV": null, "net_spin_μB": 0, "structure": "One H lies between the sites, with 4 Sc at 2.08 to 2.28 Å and 6 O at 2.33 to 2.46 Å. A 4-fold site of O is empty, 4.79 Å from the H.", "energy_eV": {"HSE06": 571.713}, "of_which_Kumagai_Oba_correction_eV": 0.89}, {"method": "HSE06", "charge": -5, "stable_for_fermi_levels_eV": null, "net_spin_μB": 0, "structure": "One H lies between the sites, with 4 Sc at 2.07 to 2.30 Å and 6 O at 2.32 to 2.45 Å. A 4-fold site of O is empty, 3.81 Å from the H.", "energy_eV": {"HSE06": 583.864}, "of_which_Kumagai_Oba_correction_eV": 2.162}, {"method": "HSE06", "charge": -7, "stable_for_fermi_levels_eV": null, "net_spin_μB": 0, "structure": "One H lies on a 4-fold site of O, with 4 Sc at 2.10 to 2.35 Å.", "energy_eV": {"HSE06": 596.387}, "of_which_Kumagai_Oba_correction_eV": 4.056}], "search": {"charges_tried": [-7, -6, -5, -4, -3, -2, -1, 0, 1, 2, 3], "r2SCAN_relaxations_in_the_small_cell": 700, "r2SCAN_relaxations_in_the_main_cell": 67, "HSE06_relaxations": 31}, "host_crystal": {"lattice": "relaxed in r²SCAN", "primitive_cell_Å": ["4.9176 4.9176 4.9176", "4.9176 -4.9176 -4.9176", "-4.9176 4.9176 -4.9176"], "atoms_Å": ["Sc 0.0000 0.0000 0.0000", "Sc 0.0000 4.9176 0.0000", "Sc 0.0000 0.0000 -4.9176", "Sc 4.9176 0.0000 0.0000", "Sc -2.1054 4.9176 -2.4588", "Sc 7.0231 0.0000 -2.4588", "Sc 2.1054 0.0000 -2.4588", "Sc 2.8122 4.9176 -2.4588", "Sc 2.4588 2.8122 0.0000", "Sc 2.4588 2.1054 -4.9176", "Sc 7.3764 2.1054 0.0000", "Sc -2.4588 2.8122 -4.9176", "Sc 0.0000 2.4588 -7.0231", "Sc 4.9176 2.4588 2.1054", "Sc 4.9176 2.4588 -2.8122", "Sc 0.0000 2.4588 -2.1054", "O 0.9392 1.3915 -3.6275", "O 3.9784 3.5261 -1.2901", "O -0.9392 3.5261 -3.6275", "O 5.8568 1.3915 -1.2901", "O 0.9392 8.4438 -1.2901", "O 3.9784 -3.5261 -3.6275", "O -0.9392 6.3091 -1.2901", "O 5.8568 -1.3915 -3.6275", "O 1.2901 5.8568 -3.5261", "O 3.6275 -0.9392 -1.3915", "O 1.2901 3.9784 -1.3915", "O 3.6275 0.9392 -3.5261", "O 3.6275 5.8568 3.5261", "O 1.2901 -0.9392 -8.4438", "O 3.6275 3.9784 1.3915", "O 1.2901 0.9392 -6.3091", "O 1.3915 6.2077 0.9392", "O 3.5261 -1.2901 -5.8568", "O 3.5261 6.2077 -0.9392", "O 1.3915 -1.2901 -3.9784", "O 3.5261 3.6275 -3.9784", "O 1.3915 1.2901 -0.9392", "O 1.3915 3.6275 -5.8568", "O 3.5261 1.2901 0.9392"], "static_permittivity_in_r2SCAN_xx_yy_zz": [15.6, 15.6, 15.6], "supercells": {"small": {"atoms": 80, "nearest_image_Å": 9.8}, "main": {"atoms": 160, "nearest_image_Å": 13.9, "matrix": [[1, 2, 1], [-2, -1, -1], [-1, 0, 1]], "k_point": [-0.02, -0.23, 0.5]}, "large": {"atoms": 320, "nearest_image_Å": 17}}}, "notes_on_the_results": {"notes_with_values_in_HSE06_unless_they_name_another_method": ["v_O–H_i(+1) is simply that atom on the vacancy's site.", "v_O–H_i(0) is simply that atom on the vacancy's site.", "In HSE06 the host traps a hole by itself, 0.19 eV from the band's edge, so a further one that a defect holds no more than 0.05 eV deeper isn't counted."]}, "run_times": ["search of many r²SCAN relaxations, four at a time, in the small cell, 16 runs (79 to 81 atoms): 843 to 1,822 s each on 16 vCPUs (AMD EPYC).", "r²SCAN relaxation, in the main cell, 68 runs: 52 to 542 s each on 8 vCPUs (AMD EPYC, Intel Xeon).", "HSE06 band edges, in the primitive cell (40 atoms): 11 s on 32 vCPUs (AMD EPYC).", "r²SCAN band edges, in the primitive cell, 2 runs (40 atoms): 11 to 17 s each on 32 vCPUs (AMD EPYC).", "HSE06 relaxation, in the main cell, 32 runs: 6 to 25 s each on one H100.", "r²SCAN relaxation, in the large cell, 7 runs: 5 to 12 s each on one H100.", "PBE0 relaxation, in the main cell, 7 runs: 6 to 14 s each on one H100.", "PBE0 band edges, in the primitive cell (40 atoms): 13 s on 32 vCPUs (AMD EPYC)."]}